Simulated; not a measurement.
{"material": "amorphous SiO₂/largely crystalline HfO₂ with an oxide layer of 50% Ba and 50% Po", "family": "dipole layers between amorphous silica and largely crystalline hafnia", "design": {"dopant": "Ba", "codopant": "Po", "share": 50}, "added_cations_1e14_per_cm2": {"Ba": 3.63, "Po": 3.63}, "method": "Learned potentials made this structure. NEP89 quenched the two films, and PET-MAD relaxed them, and then, with every mass set to 25 u, melted the middle of the stack at 5000 K, held it at 3200 K for 4.5 ps, cooled it to 1400 K in 9 ps and then to 100 K, and relaxed it. r²SCAN at 500 eV (PAW, Γ point, dipole correction) then relaxed it for up to 12 steps, towards 0.12 eV/Å. Atoms tagged 0 stayed where the potentials put them, and those tagged 2 moved as one body. The undoped stacks' and crystalline oxides' values were calculated beforehand in the DFT code, with the same PAW files. A threshold shift is the vacuum step of a blank, which is the same stack with a layer of HfO₂, less this stack's.", "check_against_measurements": "This method missed its check: for six elements, differences between mean shifts were 0.32 V off, where 0.25 was allowed and predicting no change gives 0.44. That supports a large change's direction, and not its size. The other quantities are unchecked. No measured shift was compared for Ba. No measured shift was compared for Po.", "limits": "There is no silicon channel, gate metal or fixed charge, and the layer was put at the interface by hand. The potentials have no explicit long-range electrostatics. PET-MAD's energies favour large dipoles more than r²SCAN's do, so it probably exaggerates differences between layers. The slab's free faces can set its gap. The melt's height is fixed by an assumed volume for each oxide, which the added thickness mostly repeats.", "note": "This is one small glass. Its step scatters from glass to glass by 0.6 to 1.2 V, depending on the layer, so only the mean of many is a prediction. A state's shares are as the DFT code divides it among the atoms, and another division would give other shares.", "zero_of_the_shifts": "The blank only adds HfO₂ to HfO₂, which should shift nothing, yet its vacuum step lies 0.26 ± 0.05 V from that of the stack with no layer, for an unknown cause. So the zero of these shifts is unsure by about that much, and those from the blank were mostly more negative than the measured ones.", "threshold_shift_of_all_cells_V": {"mean": -1.152, "standard_error": 0.073, "cells": 127, "mean_from_the_stack_with_no_layer": -0.888}, "r2SCAN": {"vacuum_step_hafnia_less_silica_eV": 0.399, "slab_gap_eV": 3.019, "highest_filled_state_shares": {"Si": 0.0, "O": 0.95, "Hf": 0.05, "Po": 0.0, "Ba": 0.0}, "lowest_empty_state_shares": {"Si": 0.01, "O": 0.5, "Hf": 0.02, "Po": 0.46, "Ba": 0.02}, "threshold_shift_V": -2.374, "largest_force_left_eV_per_angstrom": 0.049, "dopants": {"Ba": {"effective_coordination_number": 5.8, "oxygen_bond_angstrom": 2.685, "share_of_its_oxygens_on_Si": 0.26, "share_of_its_oxygens_on_Hf": 0.65}, "Po": {"effective_coordination_number": 3.81, "oxygen_bond_angstrom": 2.099, "share_of_its_oxygens_on_Si": 0.17, "share_of_its_oxygens_on_Hf": 0.5}}, "Si_O_Si_bridges": 45, "oxygens_on_one_Si": 6, "O_O_bonds": 0}, "structure_from_the_learned_potentials": {"cell_angstrom": [10.5, 10.5, 30.0], "elements": "Si Si O O O Si O Si Si O O Si O O Si O O O O O O Si O O Si Si Si Si O O O Si O O O O Si O Si O O O O O Si O O O Si O O Si O Si O O Si O O O Si O Si O O O O O Si O Si O O O O Hf O Hf O Hf O O Hf O Hf Hf O O Hf O O O Hf O Hf O Hf O O O Hf O Hf O Hf Hf O Hf O O O O O O O O O O O O Hf O O O O Hf Hf O O Hf O O O Hf Hf Hf O Hf O O Hf O O O O Po O O O Po O Ba Ba O O O Po O O O Ba O Po Ba", "tags": "01101100010001111011011010111101100111011111110010010011101000001100010021211111222212222112121221111122111221211121212122121212122221222111221111111111111111111111", "positions_angstrom": [[5.265, 9.789, 6.407], [7.681, 5.682, 9.493], [7.369, 7.486, 18.898], [4.364, 3.748, 6.812], [8.62, 4.896, 10.573], [1.944, 3.956, 14.192], [2.082, 4.79, 7.463], [4.171, 7.804, 8.421], [0.012, 1.104, 7.134], [3.058, 9.313, 12.039], [4.382, 6.175, 8.14], [0.307, 8.926, 6.143], [2.952, 1.602, 7.617], [1.711, 0.796, 12.989], [8.167, 7.128, 11.986], [0.799, 2.772, 14.248], [8.512, 2.411, 15.892], [5.263, 8.869, 7.785], [8.013, 1.636, 12.922], [9.742, 2.61, 10.982], [6.665, 4.502, 8.933], [3.349, 7.781, 11.568], [1.799, 2.937, 9.341], [0.81, 10.486, 6.246], [9.401, 9.489, 11.046], [8.231, 9.89, 6.38], [0.752, 5.999, 12.378], [5.539, 6.383, 13.521], [2.952, 3.767, 12.889], [0.444, 9.717, 11.426], [0.596, 0.721, 8.632], [8.373, 1.814, 11.376], [1.125, 5.404, 13.84], [3.448, 6.298, 5.771], [4.139, 8.991, 5.481], [5.277, 6.7, 15.059], [1.893, 10.41, 11.676], [7.122, 2.472, 10.597], [2.056, 1.378, 8.95], [1.96, 6.964, 11.816], [9.435, 8.342, 9.908], [8.389, 8.758, 12.139], [7.266, 6.834, 10.627], [5.372, 4.825, 13.186], [10.024, 4.114, 10.479], [4.834, 3.811, 10.902], [1.498, 8.148, 5.352], [10.365, 4.466, 8.939], [0.91, 1.148, 14.397], [6.758, 9.815, 5.721], [2.825, 8.132, 7.562], [5.975, 3.321, 9.863], [8.307, 6.558, 8.232], [2.994, 7.885, 5.954], [3.901, 7.895, 10.027], [2.512, 0.616, 10.319], [4.52, 3.581, 12.513], [8.932, 0.849, 6.771], [9.71, 6.637, 12.379], [9.318, 9.075, 5.453], [3.603, 5.219, 7.032], [0.397, 2.699, 7.024], [4.455, 2.186, 7.419], [5.073, 0.924, 6.582], [7.137, 6.759, 13.2], [0.676, 4.757, 11.371], [5.297, 2.321, 8.818], [10.45, 8.149, 7.561], [1.056, 3.74, 8.132], [4.588, 7.295, 12.52], [9.045, 8.014, 8.39], [8.076, 9.159, 7.813], [2.132, 5.782, 24.589], [0.823, 2.126, 18.77], [9.128, 5.782, 24.585], [9.151, 8.637, 19.322], [6.957, 4.894, 18.811], [3.926, 6.12, 20.508], [0.416, 7.54, 18.953], [7.406, 0.935, 20.494], [9.121, 2.973, 24.645], [2.126, 0.532, 24.595], [0.379, 1.824, 24.223], [0.382, 0.57, 22.639], [0.62, 9.775, 16.586], [9.134, 9.661, 23.125], [9.132, 0.533, 24.596], [0.378, 3.296, 22.836], [3.88, 7.072, 24.221], [2.139, 1.988, 20.904], [5.656, 7.208, 20.737], [5.629, 8.222, 24.648], [7.424, 6.05, 20.51], [5.625, 0.532, 24.581], [2.202, 8.696, 19.291], [7.387, 0.565, 22.639], [2.13, 4.41, 23.118], [3.896, 4.762, 18.965], [2.135, 4.676, 21.032], [3.936, 7.51, 18.892], [5.566, 3.384, 19.382], [5.659, 9.937, 20.965], [9.125, 4.407, 23.119], [7.366, 5.818, 22.639], [0.383, 6.026, 20.464], [3.867, 0.876, 20.605], [5.608, 2.001, 20.891], [5.622, 4.412, 23.122], [2.132, 2.974, 24.646], [0.843, 4.896, 18.81], [2.13, 8.224, 24.647], [3.894, 10.044, 19.121], [2.045, 9.943, 20.915], [6.912, 2.027, 18.727], [7.384, 8.542, 22.836], [3.87, 2.257, 18.975], [5.625, 5.78, 24.599], [9.132, 1.908, 20.433], [3.868, 0.563, 22.634], [7.434, 9.32, 15.02], [5.63, 9.654, 23.118], [5.622, 2.972, 24.646], [6.129, 1.168, 15.302], [3.881, 8.539, 22.828], [9.244, 9.894, 20.951], [3.874, 1.823, 24.215], [2.179, 3.433, 19.425], [3.877, 3.286, 22.82], [5.646, 4.661, 20.998], [7.379, 7.072, 24.223], [0.382, 8.542, 22.826], [0.384, 5.82, 22.634], [7.372, 3.292, 22.826], [0.37, 0.902, 20.394], [0.382, 7.076, 24.217], [2.131, 9.66, 23.119], [3.884, 5.816, 22.637], [5.642, 8.752, 19.292], [10.179, 0.185, 14.823], [2.669, 4.125, 15.581], [7.375, 1.826, 24.217], [9.135, 8.222, 24.648], [6.005, 3.995, 16.416], [0.274, 10.06, 18.722], [9.117, 4.77, 20.884], [8.895, 7.793, 15.215], [0.447, 8.005, 15.557], [5.15, 2.228, 13.064], [8.114, 6.095, 16.28], [6.198, 5.92, 16.984], [2.177, 7.175, 20.71], [5.988, 10.293, 12.987], [3.956, 0.923, 16.812], [9.069, 8.91, 17.011], [7.508, 9.983, 19.08], [1.836, 0.725, 15.681], [7.42, 0.057, 16.748], [5.767, 9.486, 17.235], [8.599, 0.334, 10.701], [9.13, 7.222, 20.736], [2.18, 6.272, 16.768], [2.276, 8.989, 17.236], [7.062, 2.904, 14.666], [9.177, 3.441, 18.172]]}, "structure_after_r2SCAN": {"cell_angstrom": [10.5, 10.5, 30.0], "elements": "Si Si O O O Si O Si Si O O Si O O Si O O O O O O Si O O Si Si Si Si O O O Si O O O O Si O Si O O O O O Si O O O Si O O Si O Si O O Si O O O Si O Si O O O O O Si O Si O O O O Hf O Hf O Hf O O Hf O Hf Hf O O Hf O O O Hf O Hf O Hf O O O Hf O Hf O Hf Hf O Hf O O O O O O O O O O O O Hf O O O O Hf Hf O O Hf O O O Hf Hf Hf O Hf O O Hf O O O O Po O O O Po O Ba Ba O O O Po O O O Ba O Po Ba", "tags": "01101100010001111011011010111101100111011111110010010011101000001100010021211111222212222112121221111122111221211121212122121212122221222111221111111111111111111111", "positions_angstrom": [[5.265, 9.789, 6.407], [7.681, 5.687, 9.503], [8.278, 8.192, 18.642], [4.364, 3.748, 6.812], [8.624, 4.899, 10.586], [2.118, 4.295, 14.157], [2.082, 4.79, 7.463], [4.171, 7.804, 8.421], [0.012, 1.104, 7.134], [3.107, 9.341, 12.059], [4.382, 6.175, 8.14], [0.307, 8.926, 6.143], [2.952, 1.602, 7.617], [1.89, 1.074, 12.694], [8.228, 7.227, 11.959], [1.052, 3.053, 14.075], [9.266, 3.062, 15.64], [5.263, 8.869, 7.785], [8.198, 1.804, 12.854], [9.842, 2.635, 10.894], [6.665, 4.502, 8.933], [3.421, 7.825, 11.552], [1.805, 2.933, 9.34], [0.81, 10.486, 6.246], [9.488, 9.541, 11.001], [8.231, 9.89, 6.38], [0.813, 6.113, 12.292], [5.659, 6.53, 13.534], [3.123, 4.14, 12.859], [0.52, 9.753, 11.455], [0.596, 0.721, 8.632], [8.48, 1.849, 11.293], [1.21, 5.664, 13.787], [3.448, 6.298, 5.771], [4.139, 8.991, 5.481], [5.445, 7.045, 15.024], [1.996, 10.437, 11.597], [7.196, 2.429, 10.506], [2.056, 1.378, 8.95], [2.004, 7.039, 11.668], [9.497, 8.375, 9.884], [8.465, 8.858, 12.103], [7.326, 6.886, 10.603], [5.559, 4.938, 13.282], [10.054, 4.161, 10.482], [4.997, 3.867, 10.969], [1.498, 8.148, 5.352], [10.365, 4.466, 8.939], [1.3, 1.462, 14.168], [6.758, 9.815, 5.721], [2.825, 8.132, 7.562], [6.021, 3.304, 9.863], [8.307, 6.558, 8.232], [2.994, 7.885, 5.954], [3.955, 7.95, 10.01], [2.606, 0.524, 10.195], [4.666, 3.726, 12.593], [8.932, 0.849, 6.771], [9.782, 6.746, 12.281], [9.318, 9.075, 5.453], [3.603, 5.219, 7.032], [0.397, 2.699, 7.024], [4.455, 2.186, 7.419], [5.073, 0.924, 6.582], [7.243, 6.869, 13.178], [0.702, 4.812, 11.365], [5.297, 2.321, 8.818], [10.45, 8.149, 7.561], [1.056, 3.74, 8.132], [4.634, 7.288, 12.478], [9.045, 8.014, 8.39], [8.076, 9.159, 7.813], [3.105, 6.555, 24.327], [1.858, 2.803, 18.481], [10.1, 6.555, 24.324], [10.067, 9.362, 19.092], [7.925, 5.632, 18.473], [4.892, 6.83, 20.259], [1.348, 8.278, 18.714], [8.395, 1.683, 20.244], [10.094, 3.745, 24.383], [3.099, 1.304, 24.333], [1.351, 2.596, 23.961], [1.355, 1.343, 22.378], [1.453, 10.224, 16.459], [10.107, 10.434, 22.864], [10.105, 1.306, 24.335], [1.351, 4.069, 22.575], [4.852, 7.844, 23.959], [3.108, 2.753, 20.652], [6.608, 7.953, 20.522], [6.602, 8.994, 24.386], [8.378, 6.78, 20.264], [6.598, 1.304, 24.32], [3.17, 9.392, 19.091], [8.36, 1.337, 22.377], [3.103, 5.182, 22.856], [4.875, 5.495, 18.666], [3.13, 5.427, 20.761], [4.902, 8.222, 18.666], [6.541, 4.09, 19.092], [6.623, 10.714, 20.71], [10.098, 5.18, 22.858], [8.338, 6.591, 22.377], [1.326, 6.764, 20.217], [4.835, 1.638, 20.36], [6.585, 2.761, 20.62], [6.595, 5.184, 22.86], [3.105, 3.747, 24.384], [1.788, 5.612, 18.587], [3.102, 8.997, 24.385], [4.802, 10.765, 18.916], [2.969, 10.694, 20.659], [7.911, 2.758, 18.458], [8.357, 9.315, 22.574], [4.846, 2.982, 18.7], [6.598, 6.552, 24.338], [10.118, 2.667, 20.14], [4.84, 1.335, 22.372], [8.062, 9.835, 14.942], [6.603, 10.426, 22.856], [6.595, 3.745, 24.384], [6.783, 1.858, 15.346], [4.853, 9.311, 22.567], [10.168, 10.67, 20.687], [4.847, 2.595, 23.953], [3.15, 4.169, 19.166], [4.849, 4.059, 22.559], [6.632, 5.406, 20.697], [8.352, 7.844, 23.961], [1.355, 9.315, 22.564], [1.357, 6.592, 22.372], [8.345, 4.065, 22.565], [1.342, 1.638, 20.146], [1.355, 7.848, 23.955], [3.104, 10.433, 22.858], [4.857, 6.588, 22.376], [6.557, 9.479, 19.098], [10.647, 0.45, 14.7], [2.828, 4.483, 15.55], [8.348, 2.598, 23.955], [10.107, 8.994, 24.387], [6.889, 4.724, 16.178], [1.144, 10.777, 18.47], [10.071, 5.52, 20.591], [9.757, 8.586, 14.928], [1.289, 8.467, 15.448], [5.122, 2.334, 13.178], [8.931, 6.848, 15.851], [7.147, 6.65, 16.798], [3.138, 7.905, 20.472], [6.221, 10.592, 13.287], [4.512, 1.605, 16.594], [9.888, 9.516, 16.82], [8.43, 10.711, 18.814], [2.41, 1.139, 15.314], [8.22, 0.685, 16.575], [6.556, 10.194, 17.07], [8.716, 0.38, 10.612], [10.063, 7.975, 20.506], [3.124, 6.869, 16.516], [3.205, 9.638, 17.024], [7.722, 3.479, 14.578], [10.199, 4.12, 17.876]]}, "run_times": ["melt and quench of 2 cells with the learned potential PET-MAD, 64 runs (164 atoms): 2,503 to 6,316 s each on 4 vCPUs (AMD EPYC, Intel Xeon).", "r²SCAN relaxation, 127 runs (164 atoms): 469 to 2,619 s each on 16 vCPUs (AMD EPYC, Intel Xeon).", "HSE06 single point, 4 runs (164 atoms): 750 to 1,124 s each on 16 vCPUs (AMD EPYC, Intel Xeon)."]}